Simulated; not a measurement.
{"formula": "Ba2Zn(PO4)2", "space_group": "C2/m", "property": "relaxed structure and formation energy", "method": {"name": "r²SCAN", "program": "dft", "known_error": "On oxides and halides in our tests, it missed measured formation enthalpies by 0.07 eV per atom and volumes by 1% on average. Its competing phases and elements may have used one too. Put on one zero, their energies agreed within 0.13 meV per atom in nine of ten, but about one magnetic run in fifty ended in another state."}, "notes": ["A learned potential took the relaxation's first steps, and DFT finished it. No distortion of lower symmetry was looked for, except any that an order of spins or orbitals brings, so the crystal may be unstable against one.", "The hull is built from a list of measured and predicted phases of these elements, in the same method. Most of those were relaxed by a learned potential and then loosely by DFT, which in a few left the potential's cell as it was.", "A label such as O1 counts that element's sites, in the structure's order.", "The formation energy is relative to bcc Ba, hcp Zn, black P (measured enthalpies usually start from red P or else from white P, which lies higher) and O₂ molecules.", "Our list of phases has no other structure of this formula, so none was compared.", "The gap in r²SCAN is typically 20 to 30% too narrow, by our tests."], "structure": {"cell": {"a": 12.203, "b": 5.199, "c": 6.877, "beta": 105.4}, "sites": [["Ba", "4i", 0.3258, 0, 0.2862], ["Zn", "2a", 0, 0, 0], ["P", "4i", 0.3644, 0, 0.798], ["O", "4i", 0.2438, 0, 0.654], ["O", "4i", 0.453, 0, 0.6788], ["O", "8j", 0.1249, 0.2583, 0.0638]], "relaxed_in": "r²SCAN", "before_relaxation": {"source": "a calculated one, made by putting other elements into a structure from the Materials Project or the Crystallography Open Database and relaxing it with the learned potential PET-OMat", "space_group": "C2/m", "cell": {"a": 12.403, "b": 5.227, "c": 7.002, "beta": 105.58}, "sites": [["Ba", "4i", 0.3269, 0, 0.2867], ["Zn", "2a", 0, 0, 0], ["P", "4i", 0.3641, 0, 0.796], ["O", "4i", 0.2441, 0, 0.6532], ["O", "4i", 0.4521, 0, 0.6782], ["O", "8j", 0.1255, 0.258, 0.0663]]}}, "values": {"formation_energy_eV_per_atom": -2.793, "energy_above_hull_meV_per_atom": 37, "cohesive_energy_eV_per_atom": 5.49, "band_gap_eV": 4.17, "gap_is_direct": false, "least_direct_gap_eV": 4.42, "density_g_per_cm3": 4.18, "volume_Å3_per_atom": 16.18, "magnetic_order": "none", "dimensions_of_bonding": 3, "is_polar": false, "nearest_neighbours_Å": {"P–O": 1.52, "Zn–O": 1.99, "Ba–O": 2.64}, "neighbours": {"Ba": "9 O at 2.64 to 2.96 Å", "Zn": "4 O at 1.99 Å [ZnO₄ square, angles 85 to 95°]", "P": "4 O (1 at 1.52, 1 at 1.54 and 2 at 1.56 Å)", "O1": "1 P at 1.54 Å and 3 Ba (2 at 2.80 and 1 at 2.96 Å)", "O2": "1 P at 1.52 Å and 2 Ba at 2.64 and 2.73 Å", "O3": "1 P at 1.56 Å, 1 Zn at 1.99 Å (P–O–Zn 128°) and 2 Ba at 2.86 and 2.92 Å"}, "shortest_distances_of_other_pairs_Å": {"Ba–Zn": 3.94}, "lowest_mixture_of_other_formulas": [{"formula": "Ba3(PO4)2", "space_group": "R-3m", "share_of_atoms": 0.5, "formation_energy_eV_per_atom": -3.151, "structure_is_from": "the Materials Project"}, {"formula": "BaZn2(PO4)2", "space_group": "P2_1/c", "share_of_atoms": 0.5, "formation_energy_eV_per_atom": -2.508, "structure_is_from": "the Materials Project"}], "energy_above_that_mixture_meV_per_atom": 37}, "notes_on_the_results": {"notes": ["Through its 9 O, Ba shares edges with 5 Ba, 1 Zn and 4 P, and corners with 2 Ba, 2 Zn and 1 P. Through its 4 O, Zn shares edges with 2 Ba, and corners with 4 Ba and 4 P. Through its 4 O, P shares edges with 4 Ba, and corners with 1 Ba and 2 Zn.", "No moments survive from a start with parallel spins.", "The band gap is indirect, from the zone-boundary point k = (1, 0, 0) to Γ. The least direct gap lies at Γ. Here k is in the reciprocal axes of the conventional cell."]}, "run_times": {"relaxation_and_ground_state": ["The learned potential PET-MAD, first guess at the structure, which DFT may not use (13 atoms): 9 s on 4 vCPUs (Intel Xeon).", "r²SCAN single point, 2 runs (13 atoms): 16 s (50 k-points, spin-polarised) and 18 s (192 k-points) on 4 vCPUs (AMD EPYC).", "r²SCAN relaxation (13 atoms, 50 k-points, 5 steps): 7 s on 16 vCPUs (AMD EPYC).", "r²SCAN single point with band energies (13 atoms, 48 k-points, bands at 88 k-points): 9 s on 16 vCPUs (AMD EPYC).", "r²SCAN single point with band energies (13 atoms, 48 k-points, bands at 10 k-points): 11 s on 4 vCPUs (AMD EPYC).", "Together these used 7.9 vCPU-minutes."]}}